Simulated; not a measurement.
{"formula": "BaSnF6", "space_group": "R-3", "property": "point defect", "of": {"defect": "Sn on Ba's site"}, "method": {"name": "r²SCAN supercell at one k-point, searched from several starting structures in PBEsol, corrected for its size, and set against HSE06's band edges", "program": "VASP 6.6.1, with our DFT code for the band edges and the permittivity, and pydefect 0.10.1 for the correction", "known_error": "This sort of defect wasn't checked systematically, but donors' levels deeper than 0.1 eV were 0.4 eV from measured ones on average, and anion vacancies' 0.6 eV; formation energies were 0.5 eV off for Schottky and Frenkel pairs, nearly all in halides, and a like calculation of neutral oxygen vacancies was 0.8 eV off."}, "notes": ["Charges from +2 to 0 were calculated, in a supercell of 64 atoms whose images lie 9.9 Å apart. There, at one mean-value k-point, away from Γ, VASP relaxed twelve defect structures with PBEsol, and then, with r²SCAN, the best at each charge that the defect held. A relaxation stops, often at its first step in the second functional, once it is predicted to gain under 4 meV more in the first or 8 meV in the second, and that gain is counted. One that runs out of steps may have up to 50 meV left. The size correction (after Kumagai and Oba) uses a static permittivity of 8.5 to 8.6 by axis.", "The remaining notes are on the crystal's structure and ground state.", "The gap of a halide in r²SCAN is typically 25 to 35% too narrow, by our tests."], "caution": "Some of these results are doubtful; see the notes after them.", "structure": {"cell": {"a": 7.407, "c": 7.383}, "sites": [["Ba", "3a", 0, 0, 0], ["Sn", "3b", 0, 0, 0.5], ["F", "18f", 0.0669, 0.2346, 0.6657]], "relaxed_in": "r²SCAN", "starting_structure": "a calculated one from the Materials Project"}, "values": {"host_band_gap_eV": 7.85, "stable_charges": [2, 0], "further_charges_may_be_stable": true, "transition_levels": [{"charges": "+2/0", "above_valence_band_eV": 2.89, "below_conduction_band_eV": 4.96}], "formation_energy_with_fermi_level_at_valence_band_top_eV": {"+2": -5.45, "+1": -2.47, "0": 0.33}, "formation_energy_with_fermi_level_in_mid_gap_eV": 0.33, "growth_for_these_energies": {"favours_the_defect": "most", "chemical_potentials_from_elements_at_0_K_eV": {"Sn": -1.58, "Ba": -7.7}, "in_equilibrium_with": ["solid SnF₃ (structure by analogy)"]}, "opposite_growth": {"chemical_potentials_from_elements_at_0_K_eV": {"Sn": -10.05, "Ba": -10.37}, "in_equilibrium_with": ["F₂ gas at 1000 K and 1 bar", "solid BaF₂ from the Materials Project"], "adds_to_formation_energy_eV": 5.8}, "capture_of_a_carrier": {"charge_before": 2, "captures": "electron", "zero_phonon_line_eV": 4.87, "relaxation_energy_eV": 2.54, "mean_phonon_energy_meV": 43, "huang_rhys_factor": 59.6, "classical_barrier_to_nonradiative_capture_eV": 0.54, "emission_peak_if_radiative_eV": 2.33, "emission_width_at_300_K_eV": 0.94}}, "ground_state": {"method": "r²SCAN", "program": "our DFT code", "energy_above_hull_meV_per_atom": 0, "magnetic_order": "none"}, "notes_on_the_results": {"notes": ["Aligned by the mean electrostatic potential, HSE06's valence-band top lies 1.13 eV below r²SCAN's, and its conduction-band bottom 0.34 eV above r²SCAN's, whose gap is 6.38 eV with the supercell's settings. These values leave out spin–orbit coupling, which hardly changes the ground state's gap. Unless it is said below, a deep level stays put while those edges move, so its depth changes by that edge's shift.", "The level (+2/0) takes more than one electron at once, but there the charge +1 lies 0.09 eV higher, so near that a negative U isn't shown.", "At a charge of +2, it has 6 F at 1.99 to 2.09 Å, where Ba had 12 F at 2.80 to 2.92 Å (of which 6 F are now 3.41 to 3.93 Å away), and lies 1.1 Å off the site, and 3 F atoms have moved 0.8 to 1.0 Å towards the defect's site. At a charge of 0, it has 7 F at 2.26 to 3.06 Å, where Ba had 12 F at 2.80 to 2.92 Å (of which 5 F are now 3.08 to 3.35 Å away), and lies 0.5 Å off the site.", "At a charge of +2 the defect can capture an electron from the conduction-band bottom, which frees 4.87 eV. The atoms then move, by 6.9 amu^½ Å in mass-weighted distance, and give 2.54 eV to phonons, so the emission peaks at 2.33 eV. Of that relaxation, 0.55 eV is the correction for the cell's size, mostly for the ions' polarisation beyond it. The motion and its forces are only those within the cell. By the forces that set off that motion, the phonons' mean energy is 43 meV, and so the Huang–Rhys factor is 60. That makes the band 0.77 eV wide at half its height in the cold, and 0.94 eV at 300 K. The two states' parabolas cross 0.54 eV up, which is the classical barrier to capture without light. Any error in HSE06's gap passes into these energies. This capture is at the level (+2/+1), 2.98 eV above the valence-band top and 4.87 eV below the conduction-band bottom. That isn't among the levels above, since the state at a charge of +1 misses being stable by 0.09 eV where it comes nearest. In that state, with one unpaired electron and 58% of the atoms' spin on one Sn, it has 6 F at 2.07 to 2.36 Å, where Ba had 12 F at 2.80 to 2.92 Å (of which 6 F are now 3.13 to 3.60 Å away), and lies 0.8 Å off the site. Stiff modes rule the phonons' mean energy, so the Huang–Rhys factor is a lower bound. The electron is taken from its band's edge, though by this method it first traps itself in this crystal, by 1.26 eV, which would lower the zero-phonon line by as much. In our tests in GaN, this method's emission peaks were 0.15 to 0.9 eV too low.", "At a charge of +2 at least one starting structure didn't settle, or rearranged the whole cell, and is left out. No run was made at a negative charge, since the search stops where PBEsol shows no level of the defect's own for more electrons, so such a state isn't ruled out.", "F₂ is taken as no richer than at 1000 K and 1 bar, and all else is at 0 K. With the Fermi level less than 2.72 eV above the valence-band top its energy is below zero, so it would form until it had pushed the Fermi level back.", "Only the nearest neighbours are listed, so longer bonds may be left out. HSE06 often makes so wide a gap too narrow, by a few tenths of an eV or, in the widest, by over 2 eV, so levels may lie further from one edge or both than is given, and one just inside the true gap may be missed. The edges' error also passes into the formation energies of charged states, and of those with a shallow or localised carrier."]}, "run_times": {"this_property": ["Our DFT code, r²SCAN single point (8 atoms, 81 k-points): 6 s on 4 vCPUs (AMD EPYC).", "Our DFT code, HSE06 single point (8 atoms, 54 k-points): 15 s on 16 vCPUs (AMD EPYC).", "Our DFT code, r²SCAN single point with band energies (8 atoms, 160 k-points, bands at 4 k-points): 7 s on 4 vCPUs (AMD EPYC).", "Our DFT code, r²SCAN DFPT Γ-point phonons, permittivity and Born charges with their ground state (8 atoms, 81 k-points, further k-points of its own for the field's response): 13 s on 16 vCPUs (AMD EPYC).", "pydefect, finite-size charge corrections, 10 runs: 2 to 4 s each on 4 vCPUs (Intel Xeon), summing to 27 s.", "Its runs, timed or not, include those on the perfect crystal, and any on an element, but not those behind its hull of competing phases."]}}